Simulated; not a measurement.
{"formula": "Rb3CaZn2F9", "space_group": "P-3m1", "property": "band gap under pressure", "method": {"name": "r²SCAN, from cells of slightly less and more volume with the shape and atoms relaxed, at 0 K", "program": "dft", "known_error": "In our tests of r²SCAN on nine mostly stiff crystals without moments, the gap's dE/d ln V was on average 1.0 eV from the measured one and its dE/dP 7 meV per GPa, though a soft crystal's error per GPa can be many times that."}, "notes": ["The remaining notes are on the crystal's structure and ground state.", "The gap of a halide in r²SCAN is typically 25 to 35% too narrow, by our tests."], "structure": {"cell": {"a": 5.953, "c": 7.316}, "sites": [["Rb", "1a", 0, 0, 0], ["Rb", "2d", "1/3", "2/3", 0.3269], ["Ca", "1b", 0, 0, 0.5], ["Zn", "2d", "1/3", "2/3", 0.8418], ["F", "3e", 0.5, 0, 0], ["F", "6i", 0.1744, 0.8256, 0.679]], "relaxed_in": "r²SCAN", "starting_structure": "a calculated one from the Alexandria database"}, "values": {"gap_slope_with_pressure_meV_per_GPa": 43.4, "gap_slope_with_log_volume_eV": -3.11, "least_direct_gap_slope_with_log_volume_eV": -3.1, "hydrostatic_bulk_modulus_GPa": 71.7}, "ground_state": {"method": "r²SCAN", "program": "dft", "energy_above_hull_meV_per_atom": 2, "band_gap_eV": 5.68, "magnetic_order": "none"}, "notes_on_the_results": {"notes": ["With 2% less and more volume (steps of 0.02 in ln V), and the shape and atoms relaxed, the pressure changes by +1.50 and −1.37 GPa, which is a bulk modulus of 71.7 GPa. Each 1% of volume changes a by 0.33% and c by 0.34%.", "The r²SCAN gap changes by +62 meV when squeezed and by −62 meV when stretched, so dE/d ln V is −3.11 eV and dE/dP is 43.4 meV per GPa.", "The gap stays direct, so the least direct gap has nearly the same slope."]}, "run_times": {"this_property": ["r²SCAN relaxation in a fixed cell, 5 runs (15 atoms, 240 k-points): from 10 s to 15 s (both of those: 3 steps) on 16 vCPUs (Intel Xeon), summing to 62 s.", "r²SCAN single point with band energies, 3 runs (15 atoms, bands at 36 k-points): from 16 s to 25 s (both of those: 4×4×4 k-mesh) on 4 vCPUs (Intel Xeon), summing to 63 s.", "Together these used 21 vCPU-minutes."]}}